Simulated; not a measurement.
{"formula": "InSe", "space_group": "R3m", "property": "a dopant's or impurity's charge states, levels and formation energy", "of": {"defect": "Ge on Se's site", "site": ["Se", "3a", 0, 0, 0.4938]}, "series": ["Guests on Se's site in InSe (R3m)", "Ge on Se's site in different crystals"], "results": {"r²SCAN+rVV10": {"method": {"name": "r²SCAN+rVV10 supercell at one k-point, searched from several starting structures in PBEsol, corrected for its size, and set against HSE06's band edges, with the energies of the states that are stable or nearly so from a larger supercell of 128 atoms at four k-points", "program": "VASP 6.6.1 for the supercells and the alignment of the band edges, and our DFT code for the host's permittivities, gap in HSE06 and competing phases, with our own scripts for the search, the relaxations and the size correction", "known_error": "As it's run here, against 16 measured levels of s and p elements on a site (12 in Si or Ge), this method was 0.09 eV off on average, or 7% of the gap (34% at worst), where guessing mid-gap is 31% off. That passed our mark. It gave no value for 2 more. The tests of the method as it's run here weren't blind: the calculation, and our rules for which values count, were refined after results on those cases had been seen, though nothing was fitted to them. Formation energies were checked only for 8 interstitial 3d metals in Si, and were 0.43 eV (16%) from measured ones on average, and mostly too low.", "formation_energies": "They are VASP's, all raised by 0.02 eV, which is our DFT code's difference from it on single points at a charge of −1, each with its own elements. That is because VASP's PAW files here are lighter."}, "values": {"host_band_gap_in_HSE06_eV": 1.16, "stable_charges": [0, -1, -2], "further_charges_may_be_stable": true, "transition_levels": [{"charges": "0/-1", "above_valence_band_eV": null, "below_conduction_band_eV": null}, {"charges": "-1/-2", "below_conduction_band_eV": 0.05}], "formation_energy_with_fermi_level_at_valence_band_top_eV": {"0": null, "-1": 2.27, "-2": 3.37}, "formation_energy_with_fermi_level_in_mid_gap_eV": 1.69, "growth_for_these_energies": {"favours_the_defect": "most", "chemical_potentials_from_elements_at_0_K_eV": {"Ge": 0.0, "Se": -1.31}, "in_equilibrium_with": ["elemental Ge", "elemental In"]}, "unpaired_electrons": {"0": 0, "-1": 1, "-2": 0}}, "bader_charges": {"method": "Bader's partition of r²SCAN+rVV10's density in our DFT code, on VASP's structures and spins, in units of e. They are usually much smaller than formal charges.", "by_the_cell's_charge": {"0": {"guest": -0.27, "atom_that_it_replaces": -0.77, "nearest_neighbours": [{"element": "In", "count": 3, "mean_charge": 0.61, "in_the_perfect_crystal": 0.77}]}, "−1": {"guest": -0.31, "atom_that_it_replaces": -0.77, "nearest_neighbours": [{"element": "In", "count": 3, "mean_charge": 0.57, "in_the_perfect_crystal": 0.77}]}, "−2": {"guest": -0.28, "atom_that_it_replaces": -0.77, "nearest_neighbours": [{"element": "In", "count": 3, "mean_charge": 0.5, "in_the_perfect_crystal": 0.77}]}}}, "second_code": {"method": "Our DFT code repeated the stable states in r²SCAN+rVV10 as single points on VASP's structures and spins, with its own PAW files and its own energies of the elements. It then searched each for a lower electronic state, with the spin free and the atoms held. The structures, the band edges, any change in a larger supercell and any hydrogen-like estimate are taken from the first calculation, so those aren't checked.", "levels_above_valence_band": {"(−1/−2)": {"dft_eV": 1.11, "difference_as_percent_of_the_gap": 0.5}}, "formation_energy_from_the_elements_in_mid_gap": {"VASP_eV": 2.98, "dft_eV": 3.0, "difference_as_percent": 0.7}, "search_by_charge": {"0": "It found no state more than 0.05 eV lower.", "−1": "It found no state more than 0.05 eV lower.", "−2": "It found no state more than 0.05 eV lower."}}, "g0w0": {"method": "Our DFT code ran G₀W₀ from r²SCAN, without spin–orbit coupling, on the host's own cell, with a k-mesh of 7×7×3, and on the defect's closed shells, with the supercell's 48 sites and one k-point. A closed shell's quasiparticle gives the level with the atoms held, and our own code corrects that for the cell's size, taking its charge as a point. VASP's energy of the relaxation that follows is added where an electron leaves, and subtracted where one arrives. A level that takes several electrons at once is the mean of its steps. These levels weren't converged in the cell's size or checked against measurements, and a d or f level can depend strongly on the functional from which G₀W₀ starts.", "host's_gap_eV": 1.38, "levels": {"(−1/−2)": {"r²SCAN+rVV10's_level_as_percent_of_HSE06's_gap": 95, "G₀W₀'s_level_above_its_valence_band_eV": 1.29, "as_percent_of_its_gap": 93, "steps": [{"from_charge": -2, "to_charge": -1, "G₀W₀'s_level_with_the_atoms_held_eV": 1.01, "r²SCAN+rVV10's_relaxation_energy_eV": 0.24, "change_in_a_larger_supercell_eV": 0.03}]}}}}, "HSE06": {"method": {"name": "HSE06 supercell at one k-point, with the atoms relaxed from where r²SCAN+rVV10 left them after a search in PBEsol, and corrected for its size, with r²SCAN+rVV10's changes of energy in a larger supercell of 128 atoms at four k-points", "program": "Our DFT code, after the semilocal runs in VASP 6.6.1, with our own scripts for the search, the relaxations and the size correction", "known_error": "As it's run here, against 18 measured levels of s and p elements on a site (13 in Si or Ge), this method was 0.08 eV off on average, or 9% of the gap (36% at worst), and mostly too high, where guessing mid-gap is 32% off. That passed our mark. The tests of the method as it's run here weren't blind: the calculation, and our rules for which values count, were refined after results on those cases had been seen, though nothing was fitted to them."}, "values": {"host_band_gap_eV": 1.15, "stable_charges": [0, -1, -2], "further_charges_may_be_stable": true, "transition_levels": [{"charges": "0/-1", "above_valence_band_eV": 0.65, "below_conduction_band_eV": 0.49}, {"charges": "-1/-2", "above_valence_band_eV": 1.11, "below_conduction_band_eV": 0.03}]}}, "DD-RSH-CAM": {"method": {"name": "DD-RSH-CAM supercell at one k-point, with the atoms relaxed from where r²SCAN+rVV10 left them after a search in PBEsol, and corrected for its size, with r²SCAN+rVV10's changes of energy in a larger supercell of 128 atoms at four k-points", "program": "Our DFT code, after the semilocal runs in VASP 6.6.1, with our own scripts for the search, the relaxations and the size correction", "known_error": "As it's run here, against 16 measured levels of s and p elements on a site (13 in Si or Ge), this method was 0.10 eV off on average, or 10% of the gap (42% at worst), and mostly too high, where guessing mid-gap is 31% off. That passed our mark. It gave no value for 2 more. The tests of the method as it's run here weren't blind: the calculation, and our rules for which values count, were refined after results on those cases had been seen, though nothing was fitted to them."}, "values": {"host_band_gap_eV": 1.45, "stable_charges": [0, -1, -2], "further_charges_may_be_stable": true, "transition_levels": [{"charges": "0/-1", "above_valence_band_eV": 0.78, "below_conduction_band_eV": 0.67}, {"charges": "-1/-2", "above_valence_band_eV": 1.24, "below_conduction_band_eV": 0.2}]}}}, "formation_energy_from_the_elements_in_mid_gap": {"about": "The guest comes from its element at 0 K, and any atom that it replaces returns to its own, so no compound limits their chemical potentials. The Fermi level is in the middle of HSE06's gap, and each method has its own lowest charge there. The elements have r²SCAN's structures and magnetic orders in each method, but for weak moments and moves worth under 0.05 eV, and any change that r²SCAN found in a larger supercell is added in each. Unless it's noted otherwise, the r²SCAN and rev-vdW-DF2 values are VASP's, shifted by our DFT code's difference from it on single points in r²SCAN. The HSE06 value comes from the same code and supercells as its levels, with no dispersion forces. The rev-vdW-DF2 value comes from single points in VASP on r²SCAN's structures and spins, at each charge within 0.5 eV of the lowest in r²SCAN. HSE06's and rev-vdW-DF2's formation energies haven't been checked against measurements. The charge in mid-gap is −1 in r²SCAN+rVV10, 0 in HSE06, −1 in rev-vdW-DF2.", "r²SCAN+rVV10": {"program": "VASP, shifted towards our DFT code", "charge": -1, "energy_eV": 3.0}, "HSE06": {"program": "our DFT code", "charge": 0, "energy_eV": 2.99, "by_charge_with_fermi_level_at_valence_band_top_eV": {"0": 2.99, "−1": 3.65, "−2": 4.76}}, "rev-vdW-DF2": {"program": "VASP, shifted towards our DFT code", "charge": -1, "energy_eV": 2.59}, "agreement": {"on_the_sign": "they agree", "spread_eV": 0.41, "spread_as_percent_of_the_mean_size": 14}}, "explaining_quantities": {"about": "These are for the first supercell, and the charges that came out stable, except those whose energy is only an estimate. Each functional relaxes from the last one's structure, and stops once it's predicted to gain under 8 meV more (16 in r²SCAN, after its first step), so distances may be a few hundredths of an Å off its own minimum, or still the last one's. One k-point can split bonds that should be equal, by as much as 6% for a soft centre in a narrow gap, and so a splitting of that size doesn't show a real distortion. A guest's move off its site may be false too. Orbitals are Kohn–Sham ones at the supercell's one k-point, which misses the band edges, and count from that functional's own valence-band top with no correction for the cell's charge, so they aren't transition levels. The nearest atoms needn't all be bonded.", "host_band_edges_on_r²SCAN+rVV10's_structure_with_the_mean_potentials_aligned": {"r²SCAN+rVV10": {"valence_band_top_eV": 0.0, "conduction_band_bottom_eV": 0.79}, "HSE06": {"valence_band_top_eV": -0.2, "conduction_band_bottom_eV": 0.96}}, "host_static_permittivity_in_r²SCAN_principal_values": [7.6, 10.7, 10.7], "r²SCAN+rVV10": {"moments_and_shares": "within VASP's atomic spheres", "nearest_atoms_of_the_replaced_atom_Å": {"In": [2.65, 2.65, 2.65]}, "by_charge": {"0": {"is_settled": false, "nearest_atoms_Å": {"In": [2.57, 2.57, 2.57]}, "guest_off_its_site_Å": 0.11, "largest_move_of_a_host_atom_Å": 0.22, "the_cell's_moment_μB": 0, "highest_filled_orbital": {"eV": -0.39, "percent_on_the_guest": 7}, "lowest_empty_orbital": {"eV": 0.5, "percent_on_the_guest": 32}}, "-1": {"nearest_atoms_Å": {"In": [2.6, 2.6, 2.6]}, "guest_off_its_site_Å": 0.28, "largest_move_of_a_host_atom_Å": 0.25, "the_cell's_moment_μB": 1, "highest_filled_orbital": {"eV": 0.19, "percent_on_the_guest": 18}, "lowest_empty_orbital": {"eV": 0.64, "percent_on_the_guest": 26}}, "-2": {"nearest_atoms_Å": {"In": [2.62, 2.62, 2.63]}, "guest_off_its_site_Å": 0.54, "largest_move_of_a_host_atom_Å": 0.34, "the_cell's_moment_μB": 0, "highest_filled_orbital": {"eV": 0.28, "percent_on_the_guest": 17}, "lowest_empty_orbital": {"eV": 1.75, "percent_on_the_guest": 1}}}}, "HSE06": {"moments_and_shares": "Hirshfeld's and Voronoi's, in our DFT code", "nearest_atoms_of_the_replaced_atom_Å": {"In": [2.64, 2.64, 2.64]}, "by_charge": {"0": {"nearest_atoms_Å": {"In": [2.57, 2.58, 2.58]}, "guest_off_its_site_Å": 0.2, "largest_move_of_a_host_atom_Å": 0.23, "the_cell's_moment_μB": 0, "highest_filled_orbital": {"eV": -0.37, "percent_on_the_guest": 7}, "lowest_empty_orbital": {"eV": 0.9, "percent_on_the_guest": 39}}, "-1": {"nearest_atoms_Å": {"In": [2.58, 2.59, 2.59]}, "guest_off_its_site_Å": 0.19, "largest_move_of_a_host_atom_Å": 0.22, "the_cell's_moment_μB": 1, "moment_on_the_guest_μB": 0.41, "highest_filled_orbital": {"eV": 0.25, "percent_on_the_guest": 23}, "lowest_empty_orbital": {"eV": 1.09, "percent_on_the_guest": 31}}, "-2": {"nearest_atoms_Å": {"In": [2.61, 2.62, 2.62]}, "guest_off_its_site_Å": 0.53, "largest_move_of_a_host_atom_Å": 0.33, "the_cell's_moment_μB": 0, "highest_filled_orbital": {"eV": 0.33, "percent_on_the_guest": 19}, "lowest_empty_orbital": {"eV": 2.17, "percent_on_the_guest": 2}}}}, "DD-RSH-CAM": {"moments_and_shares": "Hirshfeld's and Voronoi's, in our DFT code", "nearest_atoms_of_the_replaced_atom_Å": {"In": [2.64, 2.64, 2.64]}, "by_charge": {"0": {"nearest_atoms_Å": {"In": [2.58, 2.59, 2.59]}, "guest_off_its_site_Å": 0.19, "largest_move_of_a_host_atom_Å": 0.23, "the_cell's_moment_μB": 0, "highest_filled_orbital": {"eV": -0.4, "percent_on_the_guest": 7}, "lowest_empty_orbital": {"eV": 1.15, "percent_on_the_guest": 39}}, "-1": {"nearest_atoms_Å": {"In": [2.6, 2.6, 2.6]}, "largest_move_of_a_host_atom_Å": 0.22, "the_cell's_moment_μB": 1, "moment_on_the_guest_μB": 0.41, "highest_filled_orbital": {"eV": 0.24, "percent_on_the_guest": 23}, "lowest_empty_orbital": {"eV": 1.33, "percent_on_the_guest": 31}}, "-2": {"nearest_atoms_Å": {"In": [2.62, 2.62, 2.63]}, "guest_off_its_site_Å": 0.54, "largest_move_of_a_host_atom_Å": 0.33, "the_cell's_moment_μB": 0, "highest_filled_orbital": {"eV": 0.33, "percent_on_the_guest": 20}, "lowest_empty_orbital": {"eV": 2.4, "percent_on_the_guest": 1}}}}}, "structure": {"host": {"relaxed_in": "r²SCAN+rVV10", "relaxed_by": "our DFT code", "cell": {"a": 4.019, "c": 25.252}, "sites": [["In", "3a", 0, 0, 0], ["In", "3a", 0, 0, 0.1103], ["Se", "3a", 0, 0, 0.2832], ["Se", "3a", 0, 0, 0.4938]], "starting_structure": "a calculated one from the Materials Project"}, "defect_in_r²SCAN+rVV10": {"supercell_vectors_Å": [[-8.038, 2.32, -8.417], [-2.01, -8.122, -8.417], [-10.048, 1.16, 8.417]], "the_16_nearest_atoms_from_the_guest_by_charge_Å": {"0, not settled": [["In", -0.01, -2.37, -0.99], ["In", -2.05, 1.19, -1.01], ["In", 2.07, 1.21, -0.95], ["Se", 0.0, -2.26, 3.1], ["Se", -1.99, 1.15, 3.12], ["Se", 2.01, 1.17, 3.12], ["Se", -2.04, 3.57, 0.14], ["Se", 2.07, -3.55, 0.12], ["Se", -4.13, 0.0, 0.12], ["Se", -2.07, -3.6, 0.12], ["Se", 4.16, 0.01, 0.13], ["Se", 2.09, 3.62, 0.11], ["In", 2.03, 1.18, -3.79], ["In", 0.0, -2.32, -3.82], ["In", -2.04, 1.2, -3.84], ["In", -4.0, -2.31, -1.15]], "-1": [["In", 0.0, -2.22, -1.35], ["In", 1.93, 1.14, -1.32], ["In", -1.91, 1.12, -1.37], ["Se", -1.99, 1.15, 2.74], ["Se", 0.0, -2.31, 2.75], ["Se", 2.02, 1.16, 2.74], ["Se", 2.07, -3.54, -0.26], ["Se", -2.03, 3.56, -0.27], ["Se", -4.11, 0.0, -0.28], ["Se", 4.12, 0.01, -0.27], ["Se", -2.05, -3.58, -0.3], ["Se", 2.06, 3.6, -0.26], ["In", 0.01, 2.32, 4.02], ["In", 2.02, -1.16, 4.02], ["In", -2.01, -1.16, 4.04], ["In", 2.02, 1.18, -4.15]], "-2": [["In", 0.03, -2.06, -1.62], ["In", 1.79, 1.06, -1.59], ["In", -1.78, 1.05, -1.62], ["Se", 2.05, 1.16, 2.5], ["Se", -2.02, 1.18, 2.52], ["Se", 0.0, -2.36, 2.54], ["Se", -4.07, 0.0, -0.57], ["Se", 2.06, -3.51, -0.53], ["Se", -2.02, 3.53, -0.57], ["Se", -2.02, -3.53, -0.59], ["Se", 4.08, 0.02, -0.54], ["Se", 2.05, 3.56, -0.51], ["In", 0.02, 2.33, 3.76], ["In", -2.0, -1.15, 3.78], ["In", 2.03, -1.17, 3.76], ["In", -3.99, -2.31, -1.83]]}}}, "notes": {"on all the methods": ["Charges from 0 to −2 were calculated, in a supercell of 48 atoms whose images lie 11.9 Å apart. There, at one mean-value k-point, away from Γ, VASP relaxed 63 defect structures with PBEsol, and then, with r²SCAN+rVV10, the best at each charge that the defect held. A relaxation stops, often at its first step in the second functional, once it is predicted to gain under 4 meV more in the first or 8 meV in the second (16 after its first step), and that gain is counted. One that runs out of steps may have up to 50 meV left. The size correction (after Kumagai and Oba) uses a static permittivity of 7.6 to 10.7 by axis. Of the structures in PBEsol, 28 began from random distortions on the reported site, at charges of 0, −1 and −2, and one of these came to no usable end. Where PBEsol left other forms near the best there, the lowest few were relaxed in r²SCAN+rVV10 too. Last, two in PBEsol began from the best structure of a nearby charge. That stage found no clearly lower state that is counted. Since the first supercell's size can decide between close structures, one more of them, at a charge of 0, was relaxed in r²SCAN+rVV10 in a larger one too. No clearly lower state came of that. Each of two sites of Se had its own search through the charges. The numbers here are for the site Se2, on which the defect costs least in r²SCAN+rVV10, to within 0.05 eV, at a charge of 0.", "No run was made at a positive charge, since the search stops where PBEsol shows no level of the defect's own for more holes, so such a state isn't ruled out. That near the conduction-band bottom, and at so high a charge, (−1/−2) may not lie in the gap at all, given the error of the correction for the cell's size.", "The levels on the other site are only for information, and are from r²SCAN+rVV10's energies in the first supercell, counted from HSE06's valence-band top. On Se1 it costs 0.02 eV less in mid-gap, and has (0/−1) at 0.27 eV; (−1/−2) at 1.10 eV, though not all of that is settled.", "Only the nearest neighbours are listed, so longer bonds may be left out.", "An element's sites are numbered in the order in which the structure lists them.", "Every value leaves out spin–orbit coupling, which in r²SCAN+rVV10 narrows the host's gap by 0.02 eV (3%).", "The host was relaxed with its symmetry kept. On a coarser k-mesh that both codes took, VASP's gap with the supercell's PAW files differs from our DFT code's in HSE06 by −0.017 eV (−1.5%), and in DD-RSH-CAM by −0.008 eV (−0.5%).", "DD-RSH-CAM's share of exact exchange comes from the electronic permittivity in r²SCAN, and wasn't made self-consistent. Fitted to the screening in the random-phase approximation on r²SCAN's bands, its inverse range is 1.18 Å⁻¹.", "The search can still miss a lower structure. In 91 settled defects of a random sample, twelve further random starting structures at each charge that they held lowered the least energy at some Fermi level by over 0.1 eV in 11, in r²SCAN's first supercell. The median of those falls was 0.4 eV (17% of the gap), and the largest 1.9 eV. Counting unstable charges too, 27 of 424 states fell by over 0.1 eV. This record's values include no such further random structures.", "To scale any error here, 0.1 eV is 8.7% of this crystal's gap in HSE06. The tests and other runs of ours that the methods' notes cite mostly used earlier builds of the programs."], "on r²SCAN+rVV10": ["Aligned by the mean electrostatic potential, HSE06's valence-band top lies 0.20 eV below r²SCAN+rVV10's, and its conduction-band bottom 0.17 eV above r²SCAN+rVV10's, whose gap is 0.79 eV with the supercell's settings. Unless it is said below, a deep level stays put while those edges move, so its depth changes by that edge's shift.", "With r²SCAN+rVV10, VASP also relaxed the states that are stable or nearly so in a larger supercell, of 128 atoms whose images lie 16.1 Å apart, and corrected them likewise. That changed their energies by +0.09 eV at 0, +0.04 eV at −1 and +0.08 eV at −2. In that cell they and the perfect crystal were last relaxed with four k-points in place of one, which by itself changed their energies by up to 0.01 eV, except that a state with a trapped or a widely spread carrier kept one, and takes that change from a state without it. The results include those changes, while the structures and the relaxation that follows a capture are the first cell's. Any other charge takes the change of the nearest one that was repeated. Counting from the valence-band top, the first cell alone gave (0/−1) at 0.28 eV; (−1/−2) at 1.07 eV. Not all of that is settled.", "At a charge of 0 the hole has a wide orbital made of the band's own states, so that hole's energy is counted from the valence-band top, and moves with it from r²SCAN to HSE06. It isn't clear whether one of its orbitals shifts with a band edge from r²SCAN to HSE06, which leaves its acceptor level (between 0.23 and 0.62 eV above the valence-band top) unsettled.", "At a charge of −2, it has 3 In at 2.62 Å, where Se had 3 In at 2.64 Å, and lies 0.5 Å off the site. At a charge of −1, with one unpaired electron and 36% of the atoms' spin on one Ge, it has 3 In at 2.60 Å, where Se had 3 In at 2.64 Å, and lies 0.3 Å off the site. At a charge of 0, it has 3 In at 2.57 Å, where Se had 3 In at 2.64 Å.", "At a charge of 0 the defect can capture an electron from the conduction-band bottom, which frees 0.92 eV. Its luminescence isn't settled, since its level (0/−1) turns on whether one of its orbitals moves with a band edge, which is in doubt, so these numbers are only for information. The atoms then move, by 4.6 amu^½ Å in mass-weighted distance, and give 0.15 eV to phonons, so the emission peaks at 0.77 eV. Of that relaxation, 0.05 eV is the correction for the cell's size, mostly for the ions' polarisation beyond it. The motion and its forces are only those within the cell. By the forces that set off that motion, the phonons' mean energy is 15 meV, and so the Huang–Rhys factor is 9.7. That makes the band 0.11 eV wide at half its height in the cold, and 0.21 eV at 300 K. The two states' parabolas cross 1.0 eV up, which is the classical barrier to capture without light. Any error in HSE06's gap passes into these energies.", "These numbers aren't settled, and are only for information. With the Fermi level at the valence-band top, the formation energy came out at 2.04 eV at a charge of 0. Counted from the valence-band top, the runs put the level (0/−1) at 0.23 eV.", "The level (−1/−2) lies inside r²SCAN's own conduction band, and would leave the gap if it moved with that edge to HSE06's.", "The chemical potentials rest on energies at 0 K in r²SCAN+rVV10, by our DFT code, of the elements, the host and any competing phases, each relaxed within its symmetry and searched for lower magnetic states in small cells. Those phases were picked from lists of known and predicted crystals by earlier calculations and learned potentials' estimates, so one may have been missed. Unmeasured cells that seem to be only the host with a little of the guest weren't counted."], "on HSE06": ["Our DFT code then relaxed the perfect cell and three of the defect's structures in HSE06, on the same lattice but without dispersion forces. The perfect cell's atoms moved by up to 0.02 Å, which gained 0.04 eV, and the defect's structures were given the same moves beforehand. The valence-band top and the gap of 1.15 eV are HSE06's by our DFT code for the crystal's own cell, whose atoms were relaxed likewise, but on a k-mesh and with its symmetry kept. That narrowed the gap by 0.01 eV.", "At each structure's end our DFT code searched for a lower electronic state, with the net spin free. The atoms were held in that search, so it can miss a state that is lower only once they have moved. For the states that count it found none more than 0.03 eV lower.", "With r²SCAN+rVV10, VASP also relaxed the states that are stable or nearly so in a larger supercell, of 128 atoms whose images lie 16.1 Å apart, and corrected them likewise. That changed their energies by +0.09 eV at 0, +0.04 eV at −1 and +0.08 eV at −2. In that cell they and the perfect crystal were last relaxed with four k-points in place of one, which by itself changed their energies by up to 0.01 eV, except that a state with a trapped or a widely spread carrier kept one, and takes that change from a state without it. HSE06 wasn't run in that cell, and its energies at those charges are given the same changes. Any other charge takes the change of the nearest one that was repeated.", "As the Fermi level rises through the gap, the defect's charge goes from 0 to −1, then −2. (0/−1) lies 0.65 eV above the valence-band top and 0.49 eV below the conduction-band bottom. (−1/−2) lies 1.11 eV above the valence-band top and 0.03 eV below the conduction-band bottom. No positive state was found to be stable in the gap.", "Counting from the valence-band top, the study from r²SCAN+rVV10's energies, in HSE06's gap of 1.16 eV on r²SCAN's structure, has (0/−1) at 0.23 eV; (−1/−2) at 1.10 eV. Not all of that study's levels are settled.", "At a charge of −2, it has 3 In at 2.62 Å, where Se had 3 In at 2.63 Å, and lies 0.5 Å off the site. At a charge of −1, with one unpaired electron and 41% of the atoms' spin on one Ge, it has 3 In at 2.59 Å, where Se had 3 In at 2.63 Å. At a charge of 0, it has 3 In at 2.57 Å, where Se had 3 In at 2.63 Å.", "The defect's own relaxation in HSE06 gained 0.03 eV at 0, 0.02 eV at −1 and 0.00 eV at −2.", "At a charge of −1 the defect can capture a hole from the valence-band top, which frees 0.65 eV. The atoms then move, by 4.7 amu^½ Å in mass-weighted distance, and give 0.24 eV to phonons, so the emission peaks at 0.42 eV. Of that relaxation, 0.05 eV is the correction for the cell's size, mostly for the ions' polarisation beyond it. The motion and its forces are only those within the cell. By the forces that set off that motion, the phonons' mean energy is 12 meV, and so the Huang–Rhys factor is 20. That makes the band 0.13 eV wide at half its height in the cold, and 0.26 eV at 300 K. The two states' parabolas cross 0.18 eV up, which is the classical barrier to capture without light. Any error in HSE06's gap passes into these energies. Stiff modes rule the phonons' mean energy, so the Huang–Rhys factor is a lower bound. This hybrid's light, as it's calculated here, wasn't checked against measurement. This capture's relaxation rests on one k-point in the first supercell, and has no usable check on more. "], "on DD-RSH-CAM": ["Our DFT code then relaxed the perfect cell and three of the defect's structures in DD-RSH-CAM, on the same lattice but without dispersion forces. The perfect cell's atoms moved by up to 0.01 Å, which gained 0.04 eV, and the defect's structures were given the same moves beforehand. The valence-band top and the gap of 1.45 eV are DD-RSH-CAM's by our DFT code for the crystal's own cell, whose atoms were relaxed likewise, but on a k-mesh and with its symmetry kept. That narrowed the gap by 0.03 eV. DD-RSH-CAM's share of exact exchange falls from 100% at short range to 14% at long range, which is the inverse of the crystal's electronic permittivity, and is half way between at 0.4 Å.", "At each structure's end our DFT code searched for a lower electronic state, with the net spin free. The atoms were held in that search, so it can miss a state that is lower only once they have moved. For the states that count it found none more than 0.03 eV lower.", "With r²SCAN+rVV10, VASP also relaxed the states that are stable or nearly so in a larger supercell, of 128 atoms whose images lie 16.1 Å apart, and corrected them likewise. That changed their energies by +0.09 eV at 0, +0.04 eV at −1 and +0.08 eV at −2. In that cell they and the perfect crystal were last relaxed with four k-points in place of one, which by itself changed their energies by up to 0.01 eV, except that a state with a trapped or a widely spread carrier kept one, and takes that change from a state without it. DD-RSH-CAM wasn't run in that cell, and its energies at those charges are given the same changes. Any other charge takes the change of the nearest one that was repeated.", "As the Fermi level rises through the gap, the defect's charge goes from 0 to −1, then −2. (0/−1) lies 0.78 eV above the valence-band top and 0.67 eV below the conduction-band bottom. (−1/−2) lies 1.24 eV above the valence-band top and 0.20 eV below the conduction-band bottom. No positive state was found to be stable in the gap.", "Counting from the valence-band top, the study from r²SCAN+rVV10's energies, in HSE06's gap of 1.2 eV, has (0/−1) at 0.23 eV; (−1/−2) at 1.10 eV. That puts (0/−1) 0.92 eV and (−1/−2) 0.05 eV below HSE06's conduction-band bottom. Not all of that study's levels are settled.", "At a charge of −2, it has 3 In at 2.63 Å, where Se had 3 In at 2.63 Å, and lies 0.5 Å off the site. At a charge of −1, with one unpaired electron and 41% of the atoms' spin on one Ge, it has 3 In at 2.60 Å, where Se had 3 In at 2.63 Å. At a charge of 0, it has 3 In at 2.58 Å, where Se had 3 In at 2.63 Å.", "The defect's own relaxation in DD-RSH-CAM gained 0.03 eV at 0, 0.02 eV at −1 and 0.01 eV at −2.", "At a charge of −1 the defect can capture a hole from the valence-band top, which frees 0.78 eV. The atoms then move, by 4.8 amu^½ Å in mass-weighted distance, and give 0.24 eV to phonons, so the emission peaks at 0.54 eV. Of that relaxation, 0.05 eV is the correction for the cell's size, mostly for the ions' polarisation beyond it. The motion and its forces are only those within the cell. By the forces that set off that motion, the phonons' mean energy is 12 meV, and so the Huang–Rhys factor is 20. That makes the band 0.13 eV wide at half its height in the cold, and 0.26 eV at 300 K. The two states' parabolas cross 0.31 eV up, which is the classical barrier to capture without light. Any error in DD-RSH-CAM's gap passes into these energies. Stiff modes rule the phonons' mean energy, so the Huang–Rhys factor is a lower bound. This hybrid's light, as it's calculated here, wasn't checked against measurement. This capture's relaxation rests on one k-point in the first supercell, and has no usable check on more. "]}, "run_times": ["HSE06 single point, with a search for lower states, in our DFT code, 2 runs (48 atoms): 78 to 154 s each on 8 vCPUs (AMD EPYC).", "HSE06 relaxation, with a search for lower states, in our DFT code, 4 runs (48 atoms): 122 to 717 s each on 8 vCPUs (AMD EPYC, Intel Xeon).", "HSE06 band edges of the host in our DFT code (4 atoms): 7 s on 16 vCPUs (AMD EPYC).", "HSE06 relaxation of the host's own cell in our DFT code (4 atoms): 19 s on 8 vCPUs (Intel Xeon).", "HSE06 band edges of the host in our DFT code (4 atoms): 14 s on 8 vCPUs (Intel Xeon).", "DD-RSH-CAM single point, with a search for lower states, in our DFT code, 2 runs (48 atoms): 131 to 212 s each on 8 vCPUs (AMD EPYC).", "DD-RSH-CAM relaxation, with a search for lower states, in our DFT code, 4 runs (48 atoms): 170 to 805 s each on 8 vCPUs (AMD EPYC, Intel Xeon).", "DD-RSH-CAM band edges of the host in our DFT code (4 atoms): 10 s on 16 vCPUs (AMD EPYC).", "DD-RSH-CAM relaxation of the host's own cell in our DFT code (4 atoms): 23 s on 8 vCPUs (Intel Xeon).", "DD-RSH-CAM band edges of the host in our DFT code (4 atoms): 13 s on 8 vCPUs (AMD EPYC).", "HSE06 single point of a reference in our DFT code, 2 runs (2 to 3 atoms): 16 to 17 s each on 8 vCPUs (AMD EPYC).", "r²SCAN+rVV10 single point, with a search for lower states, in our DFT code, 4 runs (48 atoms): 53 to 126 s each on 8 vCPUs (AMD EPYC, Intel Xeon).", "r²SCAN+rVV10 single point of a reference in our DFT code, 2 runs (2 to 3 atoms): 3 s each on 8 vCPUs (AMD EPYC).", "G₀W₀ of the host in our DFT code (4 atoms): 77 s on 16 vCPUs (Intel Xeon).", "G₀W₀ of a doped supercell in our DFT code (48 atoms): 170 s on 16 vCPUs (Intel Xeon)."]}